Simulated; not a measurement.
{"formula": "KLi4Cu3F12", "space_group": "Im-3", "property": "Bader charges", "method": {"name": "r²SCAN, with Bader's analysis of the density", "program": "our DFT code", "known_error": "In our tests on over 100 crystals, our DFT code's and VASP's mean charges of an element differed by 0.01 e in the median, and by about 0.3 e at most, in perchlorates, where our DFT code's match a calculation with all the electrons."}, "notes": ["A Bader charge is not an oxidation state: in a salt it's usually smaller, and in an alloy it also counts how the atoms share the space.", "Our own script averages the atoms' charges, and gives any maximum of the density on a bond between two like atoms of a non-metal or metalloid to those atoms.", "Electrons between the atoms, as in an electride, count as an atom's unless the density has a maximum there.", "The remaining notes are on the crystal's structure and ground state.", "Without a U, r²SCAN can turn an insulating oxide or halide with moments into a metal.", "r²SCAN can give a metal moments that are too large, or that the real one lacks, and can choose the wrong order."], "caution": "The crystal's structure or ground state is in some doubt; see the notes after the results.", "values": {"mean_charges_e": {"K": 0.89, "Li": 0.92, "Cu": 1.45, "F": -0.74}, "mean_basin_volumes_Å3": {"K": 15.7, "Li": 2.9, "Cu": 9.4, "F": 12.6}}, "structure": {"cell": {"a": 7.452}, "sites": [["K", "2a", 0, 0, 0], ["Li", "8c", 0.25, 0.25, 0.25], ["Cu", "6b", 0, 0.5, 0.5], ["F", "24g", 0, 0.173, 0.3223]], "relaxed_in": "r²SCAN", "starting_structure": "a calculated one from the Alexandria database"}, "ground_state": {"method": "r²SCAN", "program": "our DFT code", "energy_above_hull_meV_per_atom": 28, "magnetic_order": "ferromagnetic", "kind_of_order_is_decided_in_this_method": false}, "notes_on_the_results": {"notes": ["The remaining notes are on the crystal's structure and ground state.", "The magnetic order is undecided, since the lowest states are too close to rank with confidence.", "The ground state's Fermi level lies less than 0.1 eV above a gap of about 0.5 eV, with 2 electrons between them for every 20 atoms, and less than 0.1 eV below a gap of about 1.7 eV, with 1 hole between them for every 20 atoms. A functional without exact exchange, or a high symmetry, can spread out a carrier that the real crystal traps."]}, "run_times": {"this_property": ["Our DFT code, r²SCAN single point with Bader charges (20 atoms, 8×8×8 k-mesh, spin-polarised): 31 s on 16 vCPUs (Intel Xeon)."]}}